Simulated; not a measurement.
{"formula": "LaAg6Si2", "space_group": "P4/mmm", "property": "electric field gradients and quadrupole couplings", "method": {"name": "r²SCAN", "program": "dft", "known_error": "In our tests on 74 crystals, 83 quadrupole couplings of various elements lay typically 10% from the measured ones, and within 25% four times in five, though small ones can be far off."}, "notes": ["The gradients are for atoms at rest. Vzz is the tensor's principal value of largest size. A coupling is the size of eQVzz/h, for the isotope's tabulated quadrupole moment Q (Stone, IAEA, INDC(NDS)-0833, 2021). A site's number counts its element's sites in the structure's order."], "caution": "Some of these results are doubtful; see the notes after them.", "values": {"sites": {"La": {"Vzz_1e21_V_per_m2": 4.18, "asymmetry": 0.0, "Vzz_axis": "along c", "isotope": "139La", "quadrupole_coupling_size_MHz": 20.8, "highest_NQR_line_MHz": 4.46}, "Ag1": {"Vzz_1e21_V_per_m2": 1.71, "asymmetry": 0.0}, "Ag2": {"Vzz_1e21_V_per_m2": 3.64, "asymmetry": 0.0}, "Ag3": {"Vzz_1e21_V_per_m2": 3.26, "asymmetry": 0.33}, "Si": {"Vzz_1e21_V_per_m2": 2.13, "asymmetry": 0.0}}}, "structure": {"cell": {"a": 4.302, "c": 9.114}, "sites": [["La", "1a", 0, 0, 0], ["Ag", "1b", 0, 0, 0.5], ["Ag", "1d", 0.5, 0.5, 0.5], ["Ag", "4i", 0, 0.5, 0.288], ["Si", "2h", 0.5, 0.5, 0.1289]], "relaxed_in": "r²SCAN", "starting_structure": "a calculated one from the Alexandria database"}, "ground_state": {"method": "r²SCAN", "program": "dft", "energy_above_hull_meV_per_atom": 41, "magnetic_order": "none"}, "notes_on_the_results": {"notes": ["At Ag1, Ag2, Ag3 and Si, a coarser mesh of k-points may change the gradient by up to a quarter, or by 0.04 × 10²¹ V/m² where it is small."]}, "run_times": {"this_property": ["r²SCAN single point with electric field gradients (9 atoms, 2,352 k-points): 15 s on 16 vCPUs (AMD EPYC).", "r²SCAN single point with electric field gradients (9 atoms, 1,152 k-points): 31 s on 4 vCPUs (AMD EPYC).", "Together these used 6.1 vCPU-minutes."]}}